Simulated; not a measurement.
{"series": "Core levels after adsorption of compounds of C on bare β-Si₃N₄(0001)", "what_changes": "the ligands", "about": "These values are gathered from the members' own records, and the series may have further members that aren't given here. A pair of members is compared in the methods that have both. The methods disagree on it if two put it in opposite orders, each by more than any stated margin, and it's otherwise too close to tell if one is within that margin. Signs are counted likewise. A percentage is null where the mean size is within the margin. Agreement between methods doesn't show that they're right.", "quantities": [{"quantity": "F 1s binding energy from the clean face's vacuum level, in eV", "methods_and_checks": ["Plane-wave PAW DFT in VASP 6.6.1, as the difference of total energies with and without a core hole, corrected on a surface for the hole's periodic images. Each functional takes the same structure, which r²SCAN+rVV10 in our DFT code relaxed, mostly from a learned potential's proposal. Each element's binding energies are tied to one measured line, so the functionals' agreement on their size shows little, and it's their changes between members that test them. The runs have a frozen core, and on our test molecules r²SCAN's 2p shifts of Al, Si, P and S were on average 6 to 7% larger than all-electron PySCF's, by up to 0.6 eV, and some metals' were off by as large a share or more. A small shift whose initial- and final-state parts nearly cancel can be off by a larger one. A member with unlike atoms of an element gives the sort that its note names. Unless the quantity names an element, that atom can be of another element from one member to the next, as the one that binds comes first. Outside metals each face has its own zero, its vacuum level, so a change of binding energy between faces includes that of their potentials, and spectra wouldn't show it as it stands. Members can differ in their site and coverage, and their own records have the known errors."], "members": [{"member": "CHF3", "note": "1s of F in CHF3, bonded to C, and to Si of the surface; its own record has a doubt; its sort is unchecked against measurements. Its energy was slow to settle, probably as electrons drifted into a level that the hole pulls down, so every functional's value may include some or all of that transfer.", "HSE06": 693.95, "PBEsol": 693.9}, {"member": "CF4", "note": "1s of F in CF4, bonded to C, and to Si of the surface; its sort is unchecked against measurements", "r²SCAN": 695.1, "HSE06": 695.08, "PBEsol": 694.96}]}, {"quantity": "shift of the named atom's line from the free molecule's, in eV", "methods_and_checks": ["Plane-wave PAW DFT in VASP 6.6.1, as the difference of total energies with and without a core hole, corrected on a surface for the hole's periodic images. Each functional takes the same structure, which r²SCAN+rVV10 in our DFT code relaxed, mostly from a learned potential's proposal. Each element's binding energies are tied to one measured line, so the functionals' agreement on their size shows little, and it's their changes between members that test them. The runs have a frozen core, and on our test molecules r²SCAN's 2p shifts of Al, Si, P and S were on average 6 to 7% larger than all-electron PySCF's, by up to 0.6 eV, and some metals' were off by as large a share or more. A small shift whose initial- and final-state parts nearly cancel can be off by a larger one. A member with unlike atoms of an element gives the sort that its note names. Unless the quantity names an element, that atom can be of another element from one member to the next, as the one that binds comes first. Outside metals each face has its own zero, its vacuum level, so a change of binding energy between faces includes that of their potentials, and spectra wouldn't show it as it stands. Members can differ in their site and coverage, and their own records have the known errors."], "members": [{"member": "CHF3", "note": "1s of F in CHF3, bonded to C, and to Si of the surface; counted from free CHF3's F bonded to C; its own record has a doubt; its sort is unchecked against measurements. Its energy was slow to settle, probably as electrons drifted into a level that the hole pulls down, so every functional's value may include some or all of that transfer.", "HSE06": -0.62, "PBEsol": -0.65}, {"member": "CF4", "note": "1s of F in CF4, bonded to C, and to Si of the surface; counted from free CF4's F bonded to C; its sort is unchecked against measurements", "r²SCAN": -0.29, "HSE06": -0.34, "PBEsol": -0.37}]}, {"quantity": "shift from the substrate's own line, of a surface atom that the species has changed, in eV", "methods_and_checks": ["Plane-wave PAW DFT in VASP 6.6.1, as the difference of total energies with and without a core hole, corrected on a surface for the hole's periodic images. Each functional takes the same structure, which r²SCAN+rVV10 in our DFT code relaxed, mostly from a learned potential's proposal. Each element's binding energies are tied to one measured line, so the functionals' agreement on their size shows little, and it's their changes between members that test them. The runs have a frozen core, and on our test molecules r²SCAN's 2p shifts of Al, Si, P and S were on average 6 to 7% larger than all-electron PySCF's, by up to 0.6 eV, and some metals' were off by as large a share or more. A small shift whose initial- and final-state parts nearly cancel can be off by a larger one. A member with unlike atoms of an element gives the sort that its note names. Unless the quantity names an element, that atom can be of another element from one member to the next, as the one that binds comes first. Outside metals each face has its own zero, its vacuum level, so a change of binding energy between faces includes that of their potentials, and spectra wouldn't show it as it stands. Members can differ in their site and coverage, and their own records have the known errors."], "members": [{"member": "CHF3", "note": "2p3/2 of surface Si bonded to 3 N, and to F of the species; its sort is unchecked against measurements", "r²SCAN": 0.73, "HSE06": 0.78, "PBEsol": 0.69}, {"member": "CF4", "note": "2p3/2 of surface Si bonded to 3 N, and to F of the species; its sort is unchecked against measurements", "r²SCAN": 0.8, "HSE06": 0.88, "PBEsol": 0.75}], "agreement": {"margin": 0.1, "all methods": {"on_each_member's_sign": {"agree": 2, "disagree": 0}, "on_each_pair's_order": {"agree": 0, "disagree": 0, "too_close_to_tell": 1}}, "HSE06 against r²SCAN": {"on_each_member's_sign": {"agree": 2, "disagree": 0}, "on_each_pair's_order": {"agree": 0, "disagree": 0, "too_close_to_tell": 1}, "mean_difference": 0.065, "mean_absolute_difference_as_percent_of_the_mean_size": 8.5, "mean_absolute_difference_in_changes_between_members_as_percent_of_their_mean_size": null}, "PBEsol against r²SCAN": {"on_each_member's_sign": {"agree": 2, "disagree": 0}, "on_each_pair's_order": {"agree": 0, "disagree": 0, "too_close_to_tell": 1}, "mean_difference": -0.045, "mean_absolute_difference_as_percent_of_the_mean_size": 5.9, "mean_absolute_difference_in_changes_between_members_as_percent_of_their_mean_size": null}}}]}